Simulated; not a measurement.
{"formula": "Ac3Cu2RuO9", "space_group": "C2/m", "property": "band gap", "method": {"name": "HSE06, without phonons or spin–orbit coupling", "program": "dft", "known_error": "In our tests on 44 magnetic insulators of 3d metals, HSE06 missed the measured gap, mostly an edge of absorption, by 0.7 eV on average, and was usually too wide."}, "notes": ["Whether the gap is direct is judged in the zone of the magnetic cell, which is twice as large as the crystal's primitive cell and folds its bands.", "HSE06 with spin–orbit coupling isn't set up here for magnets.", "Spin–orbit coupling, which is left out, may change this gap.", "The remaining notes are on the crystal's structure and ground state.", "r²SCAN binds monovalent Cu in oxides too weakly against divalent Cu and the metal, by about 0.1 eV for each Cu atom in our test against measurement. So it makes Cu₂O unstable against CuO and Cu, though the real one is stable.", "Without a U, r²SCAN can turn an insulating oxide or halide with moments into a metal.", "The magnetic orders were compared without spin–orbit coupling, which is strong on Ru, and can change which is lowest.", "r²SCAN can give a metal moments that are too large, or that the real one lacks, and can choose the wrong order."], "caution": "Some of these results are doubtful; see the notes after them.", "structure": {"cell": {"a": 9.678, "b": 5.666, "c": 6.962, "beta": 91.25}, "sites": [["Cu", "4i", 0.3355, 0, 0.8344], ["Ac", "2a", 0, 0, 0], ["Ac", "4i", 0.3329, 0, 0.3092], ["Ru", "2c", 0, 0, 0.5], ["O", "2b", 0, 0.5, 0], ["O", "4e", 0.25, 0.25, 0], ["O", "4i", 0.1819, 0, 0.632], ["O", "8j", 0.0627, 0.2407, 0.3231]], "relaxed_in": "r²SCAN", "starting_structure": "a calculated one from the Alexandria database"}, "values": {"band_gap_eV": 0.51, "gap_type": "direct", "least_direct_gap_eV": 0.51, "band_gap_with_spin_orbit_eV": null}, "ground_state": {"method": "r²SCAN", "program": "dft", "energy_above_hull_meV_per_atom": 1, "band_gap_eV": 0.0, "band_gap_with_spin_orbit_eV": 0.0, "magnetic_order": "antiferromagnetic"}, "notes_on_the_results": {"notes": ["HSE06 can hold up moments and open a false gap in a compound of a 4d or 5d metal that is really a metal, as many ruthenates and molybdates are.", "The structure was relaxed as a metal's, since r²SCAN leaves it no gap.", "The remaining notes are on the crystal's structure and ground state.", "The crystal's relaxation began in space group P-3m1 with 15 atoms in the primitive cell, and didn't keep that symmetry.", "Against the structure on which the magnetic orders were first compared, the lowest one's relaxation strains the crystal by up to 1.4% and shifts atoms by up to 0.29 Å."]}, "run_times": {"this_property": ["HSE06 single point with band energies, 3 runs (30 atoms, 12 k-points, spin-polarised): from 77 s to 94 s (both of those: bands at 3 k-points) on 32 vCPUs (Intel Xeon), summing to 4.3 min.", "PBEsol+U single point, 6 runs (30 atoms, 12 k-points, spin-polarised): 56 to 85 s each on 4 vCPUs (Intel Xeon), summing to 7.2 min.", "PBEsol+U search for the lowest filling of the orbitals (30 atoms, 12 k-points, spin-polarised, light settings): 76 s on 4 vCPUs (Intel Xeon).", "Together these used 2.8 vCPU-hours."]}}